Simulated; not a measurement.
{"formula": "Gd4GeO8", "space_group": "Pnma", "property": "Mössbauer parameters", "of": {"nucleus": "155Gd"}, "method": {"name": "r²SCAN", "program": "dft", "known_error": "In our tests its isomer shifts missed 17 measured ones by 0.02 mm/s on average, of a range of 0.7."}, "notes": ["The parameters are for atoms at rest. Velocities are for the γ ray of 86.5 keV. The coupling is eQVzz, for the ground level's tabulated quadrupole moment Q of +1270 mb (Stone, IAEA, INDC(NDS)-0833, 2021). A site's number counts its element's sites in the structure's order.", "The isomer shift is against a source in SmPd₃, from the density at the nucleus by a straight line that is fitted to the measured shifts of 17 sites. Thirteen of those sites are in closely related silicides, and none is in an oxide. In our tests on three metals, Vzz was 0.4 to 1.6 times the measured one.", "Spin–orbit coupling is left out, which can move the gradients at and beside Gd. In our tests it moved some heavy elements' by next to nothing, and Bi's in Bi₂Se₃ by over half.", "The gradients are those of the magnetic state, whose order, uneven filling of the orbitals or slight distortion can give a site a gradient or an asymmetry that the structure's symmetry forbids.", "The remaining notes are on the crystal's structure and ground state.", "The gap in r²SCAN is typically 20 to 30% too narrow, by our tests.", "r²SCAN can choose the wrong magnetic order, or give one to a crystal that really has none."], "caution": "The crystal's structure or ground state is in some doubt; see the notes after the results.", "structure": {"cell": {"a": 18.364, "b": 7.23, "c": 5.525}, "sites": [["Gd", "4c", 0.0191, 0.25, 0.0235], ["Gd", "4c", 0.216, 0.25, 0.0287], ["Gd", "8d", 0.0986, 0.0059, 0.5285], ["Ge", "4c", 0.3191, 0.25, 0.4909], ["O", "4c", 0.1206, 0.25, 0.274], ["O", "4c", 0.122, 0.25, 0.774], ["O", "4c", 0.3358, 0.25, 0.807], ["O", "4c", 0.3993, 0.25, 0.3126], ["O", "8d", 0.0086, 0.5241, 0.259], ["O", "8d", 0.2277, 0.5578, 0.8722]], "relaxed_in": "r²SCAN", "starting_structure": "a guess, made by putting other elements into another crystal's structure, and relaxing or resizing it with learned potentials"}, "values": {"sites": {"Gd1": {"isomer_shift_mm_per_s": 0.51, "quadrupole_coupling_mm_per_s": 1.92, "Vzz_1e21_V_per_m2": 4.36, "asymmetry": 0.07, "Vzz_axis": "at 41° to its shortest bond (to O)"}, "Gd2": {"isomer_shift_mm_per_s": 0.52, "quadrupole_coupling_mm_per_s": -2.31, "Vzz_1e21_V_per_m2": -5.26, "asymmetry": 0.34, "Vzz_axis": "at 30° to its shortest bond (to O)"}, "Gd3": {"isomer_shift_mm_per_s": 0.5, "quadrupole_coupling_mm_per_s": 6.08, "Vzz_1e21_V_per_m2": 13.8, "asymmetry": 0.41, "Vzz_axis": "at 49° to its shortest bond (to O)"}}, "mean_isomer_shift_mm_per_s": 0.51}, "ground_state": {"method": "r²SCAN", "program": "dft", "energy_above_hull_meV_per_atom": 0, "magnetic_order": "antiferromagnetic", "kind_of_order_is_decided_in_this_method": false}, "notes_on_the_results": {"notes": ["No hyperfine field is given, since in our tests at Eu and Gd its contact part was 3 to 8 times the whole measured field.", "The remaining notes are on the crystal's structure and ground state.", "The magnetic order is undecided, since the lowest states are too close to rank with confidence."]}, "run_times": {"this_property": ["r²SCAN single point with electric field gradients (52 atoms, 48 k-points, spin-polarised): 10 min on 16 vCPUs (AMD EPYC)."]}}